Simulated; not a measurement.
{"material": "amorphous Y₂Zr₂O₇ on Ge", "family": "amorphous insulators on silicon, germanium and other cubic channels", "design": {"channel": "Ge", "host": "Zr", "guest": "Y", "share": 0.5, "nitrogen": 0}, "what": "one periodic stack of amorphous Y₂Zr₂O₇ and Ge(001), with two interfaces", "formula": "Y22Zr22Ge88O93", "method": "A stack is periodic, with two abrupt interfaces on Ge(001), and has no native oxide, interlayer, hydrogen or fixed charge. The insulator has just enough extra anions to take the electrons of the faces' cut bonds. The insulator was melted and quenched between the faces by the learned potential PET-MAD, with every mass set to 25 u, under restraints that keep the channel whole, its back bonds free of anions, the anions apart and the film unpolarised. Then r²SCAN relaxed it for up to about eight steps at one k-point, with the channel's inner planes held, and lined up the two sides by the potentials at their atoms. The insulator's edges are medians over 6 cells of the glass alone, which PET-MAD quenched and r²SCAN relaxed. They are from PBE0 with 1/ε∞ of exact exchange, in one snapshot of PET-MAD's zero-point and 300 K vibrations. The channel's edges are HSE06's at r²SCAN's lattice, with the valence edge raised as spin–orbit coupling raises r²SCAN's. The code is our DFT code, but for the channel's lattice and spin–orbit shift and the glass's ε∞, which are VASP's.", "check_against_measurements": {"summary": "This method failed its check, against internal photoemission from one group on 12 channels and photoemission from seven groups on silicon. Between channels, a change in the insulator's conduction edge over the channel's valence edge was 0.68 eV off (root mean square), where 0.5 was allowed and predicting no change gives 0.70. A change of insulator was 0.69 eV off for electrons, against 0.64, and 0.87 for holes, against 0.92. Without silica, both were about twice as far off as predicting no change. Against internal photoemission, the conduction edges of insulators other than silica lay 0.5 eV too low on silicon, on average, and 0.5 eV too high on germanium. Barriers for holes were 0.7 eV too high on average, and Al₂O₃'s and HfO₂'s on silicon 0.9 to 2.3 eV too high. Nine of the alloy channels weren't compared, SiGe among them. The channel's gap, which the barrier for electrons subtracts, is unchecked, as are the density, the permittivity and the bonds.", "properties": {}}, "caveats": ["The potential feels no long-range field, and it sets where the ions near the interface end up, and so the interface's dipole. Melting eight pairs again in r²SCAN moved their mean barriers by up to 0.7 eV, and the standard errors leave that out.", "A stack has a gap if r²SCAN gives it over 0.3 eV at its one k-point. The others are averaged in, and the mean is unsound if they are the majority.", "By our own rule, a cell is partly crystallised if its cations' strongest Bragg peak is over half a perfect crystal's. Glassy ones have 0.15 to 0.4 of it, and some lie between.", "The hybrid's gaps of these glasses can miss those of real films by about 2 eV either way. Silica's is 9.9 eV against a measured 8.9 (Afanas'ev and Stesmans, 2000)."], "this_stack": {"electron_barrier_ev": 2.32, "hole_barrier_ev": 2.789, "r2scan_gap_at_one_k_point_ev": 0.968}, "mean_of_all_stacks": {"electron_barrier_ev": 2.474, "hole_barrier_ev": 2.634, "percent_with_a_gap": 100.0}, "partly_crystallised": false, "strongest_bragg_peak_of_the_cations": 0.291, "mean_atom_of_the_channel_faces": {"bonds_to_insulator_anions": 2.125, "bonds_to_insulator_cations": 0.0, "bonds_along_the_face": 0.0, "share_with_under_four_bonds": 0.0}, "largest_force_left_ev_angstrom": 0.089, "quench_ps": 13.8, "structure_from_learned_potential": {"lattice_angstrom": [[11.361, 0.0, 0.0], [0.0, 11.361, 0.0], [0.0, 0.0, 31.305]], "sites_fractional": [["Ge", 0.9765, 0.9807, 0.4523], ["Ge", 0.2565, 0.2766, 0.4525], ["Ge", 0.0104, 0.4992, 0.4572], ["Ge", 0.2694, 0.7757, 0.4548], ["Ge", 0.4958, 0.0208, 0.4555], ["Ge", 0.7441, 0.2246, 0.4538], ["Ge", 0.4791, 0.4781, 0.4571], ["Ge", 0.7656, 0.7622, 0.4494], ["Ge", 0.1254, 0.3849, 0.406], ["Ge", 0.3704, 0.1351, 0.4085], ["Ge", 0.123, 0.8733, 0.4094], ["Ge", 0.3776, 0.6246, 0.4115], ["Ge", 0.6271, 0.374, 0.4124], ["Ge", 0.8767, 0.122, 0.4053], ["Ge", 0.6176, 0.8816, 0.4112], ["Ge", 0.879, 0.6176, 0.4095], ["Ge", 0.0023, 0.2524, 0.3631], ["Ge", 0.2488, 0.0022, 0.3646], ["Ge", 0.9998, 0.7467, 0.3638], ["Ge", 0.2538, 0.506, 0.363], ["Ge", 0.5028, 0.2529, 0.364], ["Ge", 0.7462, 0.9974, 0.363], ["Ge", 0.5001, 0.7509, 0.3651], ["Ge", 0.7488, 0.4981, 0.3648], ["Ge", 0.125, 0.125, 0.3175], ["Ge", 0.375, 0.375, 0.3175], ["Ge", 0.125, 0.625, 0.3175], ["Ge", 0.375, 0.875, 0.3175], ["Ge", 0.625, 0.125, 0.3175], ["Ge", 0.875, 0.375, 0.3175], ["Ge", 0.625, 0.625, 0.3175], ["Ge", 0.875, 0.875, 0.3175], ["Ge", 0.0, 0.0, 0.2722], ["Ge", 0.25, 0.25, 0.2722], ["Ge", 0.0, 0.5, 0.2722], ["Ge", 0.25, 0.75, 0.2722], ["Ge", 0.5, 0.0, 0.2722], ["Ge", 0.75, 0.25, 0.2722], ["Ge", 0.5, 0.5, 0.2722], ["Ge", 0.75, 0.75, 0.2722], ["Ge", 0.125, 0.375, 0.2268], ["Ge", 0.375, 0.125, 0.2268], ["Ge", 0.125, 0.875, 0.2268], ["Ge", 0.375, 0.625, 0.2268], ["Ge", 0.625, 0.375, 0.2268], ["Ge", 0.875, 0.125, 0.2268], ["Ge", 0.625, 0.875, 0.2268], ["Ge", 0.875, 0.625, 0.2268], ["Ge", 0.0, 0.25, 0.1815], ["Ge", 0.25, 0.0, 0.1815], ["Ge", 0.0, 0.75, 0.1815], ["Ge", 0.25, 0.5, 0.1815], ["Ge", 0.5, 0.25, 0.1815], ["Ge", 0.75, 0.0, 0.1815], ["Ge", 0.5, 0.75, 0.1815], ["Ge", 0.75, 0.5, 0.1815], ["Ge", 0.125, 0.125, 0.1361], ["Ge", 0.375, 0.375, 0.1361], ["Ge", 0.125, 0.625, 0.1361], ["Ge", 0.375, 0.875, 0.1361], ["Ge", 0.625, 0.125, 0.1361], ["Ge", 0.875, 0.375, 0.1361], ["Ge", 0.625, 0.625, 0.1361], ["Ge", 0.875, 0.875, 0.1361], ["Ge", 0.9951, 0.0037, 0.0891], ["Ge", 0.2581, 0.2475, 0.0891], ["Ge", 0.9975, 0.5014, 0.0891], ["Ge", 0.2504, 0.7527, 0.0917], ["Ge", 0.5025, 0.9952, 0.0878], ["Ge", 0.7523, 0.2479, 0.0886], ["Ge", 0.5026, 0.4935, 0.09], ["Ge", 0.7494, 0.754, 0.0891], ["Ge", 0.1335, 0.38, 0.0466], ["Ge", 0.3799, 0.1204, 0.0399], ["Ge", 0.13, 0.8824, 0.0468], ["Ge", 0.3785, 0.6279, 0.0492], ["Ge", 0.6252, 0.3666, 0.0424], ["Ge", 0.8702, 0.1233, 0.0393], ["Ge", 0.6443, 0.8902, 0.04], ["Ge", 0.8717, 0.6276, 0.042], ["Ge", 0.038, 0.2301, 0.0025], ["Ge", 0.2367, 0.0069, 0.9937], ["Ge", 0.017, 0.7531, 0.001], ["Ge", 0.2302, 0.5388, 0.0025], ["Ge", 0.5124, 0.2357, 0.9924], ["Ge", 0.7417, 0.0451, 0.9754], ["Ge", 0.5243, 0.731, 0.006], ["Ge", 0.7345, 0.5062, 0.9969], ["Y", 0.5528, 0.8664, 0.9075], ["Zr", 0.7392, 0.0064, 0.6267], ["O", 0.6337, 0.6908, 0.8978], ["O", 0.3672, 0.8403, 0.6809], ["O", 0.6925, 0.8281, 0.7571], ["O", 0.4464, 0.7599, 0.9569], ["Zr", 0.7532, 0.2488, 0.8249], ["Y", 0.2161, 0.4318, 0.7233], ["O", 0.1685, 0.6332, 0.7208], ["Y", 0.8172, 0.7478, 0.9158], ["Y", 0.8907, 0.304, 0.9149], ["O", 0.9342, 0.7334, 0.6904], ["Zr", 0.2934, 0.7526, 0.7299], ["Y", 0.5044, 0.5319, 0.6677], ["O", 0.5172, 0.6051, 0.6039], ["O", 0.5888, 0.6206, 0.814], ["O", 0.3493, 0.438, 0.8732], ["O", 0.0849, 0.5978, 0.4912], ["O", 0.5935, 0.4533, 0.9001], ["Zr", 0.9928, 0.5205, 0.8485], ["O", 0.9553, 0.0655, 0.719], ["O", 0.9999, 0.4606, 0.7172], ["Zr", 0.7843, 0.1401, 0.7256], ["Zr", 0.0618, 0.206, 0.6953], ["Y", 0.4427, 0.4594, 0.5637], ["O", 0.0246, 0.1836, 0.574], ["O", 0.2414, 0.7774, 0.5125], ["O", 0.39, 0.8576, 0.5967], ["Y", 0.974, 0.0013, 0.9035], ["O", 0.4622, 0.0475, 0.5134], ["Zr", 0.6883, 0.5334, 0.8566], ["Zr", 0.5492, 0.0463, 0.8166], ["O", 0.6277, 0.8917, 0.8397], ["Zr", 0.9973, 0.6299, 0.744], ["O", 0.349, 0.4712, 0.7718], ["O", 0.1541, 0.9007, 0.6298], ["O", 0.864, 0.8783, 0.8727], ["O", 0.4281, 0.9634, 0.8622], ["O", 0.2502, 0.0222, 0.5585], ["Y", 0.4627, 0.572, 0.9231], ["O", 0.8504, 0.6253, 0.8636], ["Zr", 0.5039, 0.2173, 0.6613], ["O", 0.6006, 0.8995, 0.6341], ["O", 0.4683, 0.712, 0.7416], ["O", 0.1393, 0.3401, 0.6621], ["O", 0.359, 0.3818, 0.473], ["Y", 0.4921, 0.2996, 0.8777], ["Y", 0.0321, 0.9147, 0.6843], ["O", 0.2205, 0.0493, 0.8103], ["O", 0.5294, 0.8156, 0.5341], ["Zr", 0.3703, 0.8975, 0.534], ["O", 0.1084, 0.1253, 0.8838], ["Y", 0.4724, 0.7798, 0.8127], ["O", 0.754, 0.7421, 0.593], ["O", 0.2733, 0.3464, 0.5796], ["O", 0.9876, 0.0029, 0.8088], ["Y", 0.558, 0.8902, 0.7074], ["O", 0.1899, 0.2256, 0.5009], ["O", 0.724, 0.004, 0.6915], ["Zr", 0.119, 0.8853, 0.8024], ["O", 0.8812, 0.2588, 0.6868], ["O", 0.1216, 0.109, 0.9797], ["O", 0.9855, 0.8183, 0.9496], ["O", 0.3289, 0.1956, 0.8878], ["O", 0.3067, 0.5195, 0.6645], ["Zr", 0.8065, 0.6705, 0.6506], ["O", 0.387, 0.2834, 0.7092], ["O", 0.1391, 0.6614, 0.9812], ["O", 0.7204, 0.0827, 0.7871], ["O", 0.8877, 0.1774, 0.8576], ["Y", 0.2112, 0.747, 0.9152], ["O", 0.4593, 0.9505, 0.77], ["O", 0.7481, 0.7088, 0.5017], ["O", 0.0857, 0.5322, 0.7952], ["Y", 0.2177, 0.339, 0.9129], ["O", 0.6086, 0.1279, 0.9668], ["Zr", 0.1935, 0.4653, 0.619], ["O", 0.7466, 0.9772, 0.5576], ["O", 0.3721, 0.6946, 0.8757], ["O", 0.2845, 0.5073, 0.9511], ["Y", 0.5053, 0.3544, 0.7609], ["O", 0.8088, 0.4587, 0.9511], ["Zr", 0.2658, 0.0367, 0.8767], ["Zr", 0.8246, 0.8234, 0.5411], ["Y", 0.3244, 0.1069, 0.7449], ["Y", 0.8133, 0.8967, 0.8059], ["O", 0.1209, 0.6097, 0.8776], ["Y", 0.2731, 0.5635, 0.8279], ["Zr", 0.1264, 0.6565, 0.5488], ["O", 0.0091, 0.0442, 0.5027], ["O", 0.8671, 0.8773, 0.4715], ["Zr", 0.3278, 0.1932, 0.5567], ["O", 0.6317, 0.2278, 0.7088], ["O", 0.6187, 0.3758, 0.8207], ["O", 0.3724, 0.8947, 0.4633], ["O", 0.8338, 0.5618, 0.7586], ["O", 0.8287, 0.4035, 0.8554], ["O", 0.4508, 0.1869, 0.7937], ["O", 0.8051, 0.5046, 0.658], ["Y", 0.6607, 0.6441, 0.7501], ["O", 0.6226, 0.1619, 0.8605], ["O", 0.6511, 0.6934, 0.6771], ["Zr", 0.3152, 0.976, 0.6418], ["O", 0.4376, 0.054, 0.6887], ["O", 0.1722, 0.8883, 0.7382], ["O", 0.2729, 0.5753, 0.5686], ["O", 0.5033, 0.3733, 0.6308], ["O", 0.5268, 0.5236, 0.5062], ["O", 0.7117, 0.912, 0.9451], ["Zr", 0.9979, 0.2229, 0.5169], ["Zr", 0.8287, 0.4157, 0.7144], ["O", 0.058, 0.5655, 0.5974], ["O", 0.0457, 0.3157, 0.9546], ["O", 0.0629, 0.3645, 0.8681], ["O", 0.2767, 0.7525, 0.7967], ["O", 0.8255, 0.2889, 0.7674], ["O", 0.6265, 0.1247, 0.4674], ["O", 0.6493, 0.1515, 0.6135], ["O", 0.9981, 0.8039, 0.5524], ["O", 0.6241, 0.4682, 0.7209], ["O", 0.8026, 0.2185, 0.5077], ["O", 0.1827, 0.0802, 0.6811], ["O", 0.1493, 0.8808, 0.869], ["O", 0.6105, 0.6055, 0.9824], ["O", 0.8509, 0.1172, 0.9417], ["Y", 0.6323, 0.1441, 0.5413], ["O", 0.4826, 0.2678, 0.5447], ["Zr", 0.5539, 0.771, 0.593], ["O", 0.386, 0.1333, 0.6141], ["Y", 0.0589, 0.9865, 0.5771], ["O", 0.4468, 0.3112, 0.9504], ["O", 0.9164, 0.9687, 0.6275], ["O", 0.9692, 0.385, 0.4913], ["Y", 0.0588, 0.1798, 0.819], ["O", 0.2604, 0.9478, 0.9409], ["O", 0.1419, 0.2451, 0.7507], ["O", 0.9828, 0.7723, 0.7858]]}, "structure_after_r2scan": {"lattice_angstrom": [[11.361, 0.0, 0.0], [0.0, 11.361, 0.0], [0.0, 0.0, 31.305]], "sites_fractional": [["Ge", 0.9697, 0.9761, 0.4517], ["Ge", 0.2524, 0.2759, 0.4518], ["Ge", 0.0022, 0.495, 0.4553], ["Ge", 0.2652, 0.772, 0.4529], ["Ge", 0.4894, 0.0176, 0.4552], ["Ge", 0.7375, 0.2191, 0.4537], ["Ge", 0.4746, 0.4753, 0.4574], ["Ge", 0.7596, 0.7601, 0.4485], ["Ge", 0.1232, 0.3849, 0.4054], ["Ge", 0.3664, 0.1335, 0.4087], ["Ge", 0.1179, 0.8708, 0.4093], ["Ge", 0.3764, 0.6223, 0.4115], ["Ge", 0.6228, 0.3713, 0.4132], ["Ge", 0.8738, 0.1211, 0.4056], ["Ge", 0.6131, 0.8801, 0.4116], ["Ge", 0.8731, 0.6168, 0.4089], ["Ge", 0.0007, 0.2513, 0.3626], ["Ge", 0.2463, 1.0, 0.3642], ["Ge", 0.9971, 0.7443, 0.3631], ["Ge", 0.2532, 0.5048, 0.3622], ["Ge", 0.5004, 0.2504, 0.3637], ["Ge", 0.7439, 0.9951, 0.3628], ["Ge", 0.4983, 0.7495, 0.3644], ["Ge", 0.745, 0.4949, 0.3642], ["Ge", 0.125, 0.125, 0.3175], ["Ge", 0.375, 0.375, 0.3175], ["Ge", 0.125, 0.625, 0.3175], ["Ge", 0.375, 0.875, 0.3175], ["Ge", 0.625, 0.125, 0.3175], ["Ge", 0.875, 0.375, 0.3175], ["Ge", 0.625, 0.625, 0.3175], ["Ge", 0.875, 0.875, 0.3175], ["Ge", 0.0, 0.0, 0.2722], ["Ge", 0.25, 0.25, 0.2722], ["Ge", 0.0, 0.5, 0.2722], ["Ge", 0.25, 0.75, 0.2722], ["Ge", 0.5, 0.0, 0.2722], ["Ge", 0.75, 0.25, 0.2722], ["Ge", 0.5, 0.5, 0.2722], ["Ge", 0.75, 0.75, 0.2722], ["Ge", 0.125, 0.375, 0.2268], ["Ge", 0.375, 0.125, 0.2268], ["Ge", 0.125, 0.875, 0.2268], ["Ge", 0.375, 0.625, 0.2268], ["Ge", 0.625, 0.375, 0.2268], ["Ge", 0.875, 0.125, 0.2268], ["Ge", 0.625, 0.875, 0.2268], ["Ge", 0.875, 0.625, 0.2268], ["Ge", 0.0, 0.25, 0.1815], ["Ge", 0.25, 0.0, 0.1815], ["Ge", 0.0, 0.75, 0.1815], ["Ge", 0.25, 0.5, 0.1815], ["Ge", 0.5, 0.25, 0.1815], ["Ge", 0.75, 0.0, 0.1815], ["Ge", 0.5, 0.75, 0.1815], ["Ge", 0.75, 0.5, 0.1815], ["Ge", 0.125, 0.125, 0.1361], ["Ge", 0.375, 0.375, 0.1361], ["Ge", 0.125, 0.625, 0.1361], ["Ge", 0.375, 0.875, 0.1361], ["Ge", 0.625, 0.125, 0.1361], ["Ge", 0.875, 0.375, 0.1361], ["Ge", 0.625, 0.625, 0.1361], ["Ge", 0.875, 0.875, 0.1361], ["Ge", 0.9959, 0.0032, 0.0897], ["Ge", 0.2581, 0.2464, 0.0896], ["Ge", 0.9979, 0.5009, 0.0906], ["Ge", 0.2499, 0.7535, 0.0912], ["Ge", 0.5041, 0.994, 0.0889], ["Ge", 0.7539, 0.2474, 0.0893], ["Ge", 0.5014, 0.4946, 0.0908], ["Ge", 0.7503, 0.7526, 0.0896], ["Ge", 0.1343, 0.3825, 0.0483], ["Ge", 0.381, 0.1172, 0.0411], ["Ge", 0.1253, 0.8816, 0.0455], ["Ge", 0.3798, 0.6285, 0.0486], ["Ge", 0.6238, 0.3662, 0.0441], ["Ge", 0.8745, 0.1237, 0.0395], ["Ge", 0.6474, 0.8917, 0.0415], ["Ge", 0.8705, 0.6225, 0.0431], ["Ge", 0.0382, 0.238, 0.0039], ["Ge", 0.2332, 0.0112, 0.9946], ["Ge", 0.0157, 0.7425, 0.0023], ["Ge", 0.2334, 0.5323, 0.0033], ["Ge", 0.5172, 0.2302, 0.9951], ["Ge", 0.7454, 0.0387, 0.9785], ["Ge", 0.5275, 0.7363, 0.0075], ["Ge", 0.7294, 0.5062, 0.9986], ["Y", 0.5534, 0.8773, 0.9083], ["Zr", 0.725, 0.0018, 0.6265], ["O", 0.6194, 0.6964, 0.8977], ["O", 0.3512, 0.8345, 0.6808], ["O", 0.6784, 0.8243, 0.7555], ["O", 0.4527, 0.7711, 0.9586], ["Zr", 0.7341, 0.2498, 0.8251], ["Y", 0.1959, 0.4335, 0.7223], ["O", 0.1501, 0.6372, 0.7214], ["Y", 0.8074, 0.7416, 0.917], ["Y", 0.8757, 0.3018, 0.9162], ["O", 0.9155, 0.7333, 0.6898], ["Zr", 0.2765, 0.7553, 0.7315], ["Y", 0.4861, 0.5241, 0.6667], ["O", 0.5031, 0.5982, 0.6034], ["O", 0.5671, 0.6224, 0.8156], ["O", 0.3224, 0.4229, 0.8707], ["O", 0.0719, 0.5903, 0.4919], ["O", 0.5711, 0.461, 0.9006], ["Zr", 0.9715, 0.5159, 0.848], ["O", 0.9388, 0.064, 0.7215], ["O", 0.9805, 0.4612, 0.7174], ["Zr", 0.7668, 0.1387, 0.7255], ["Zr", 0.0443, 0.2043, 0.6949], ["Y", 0.4299, 0.4528, 0.5626], ["O", 0.0176, 0.1808, 0.5724], ["O", 0.2351, 0.7687, 0.5104], ["O", 0.3751, 0.8506, 0.596], ["Y", 0.9467, 0.0108, 0.8914], ["O", 0.4538, 0.0417, 0.5131], ["Zr", 0.6684, 0.5346, 0.8569], ["Zr", 0.5304, 0.0468, 0.8161], ["O", 0.6109, 0.8928, 0.8384], ["Zr", 0.9773, 0.6311, 0.7435], ["O", 0.3272, 0.4706, 0.7717], ["O", 0.1391, 0.8966, 0.63], ["O", 0.8415, 0.868, 0.871], ["O", 0.4125, 0.9604, 0.8628], ["O", 0.2378, 0.0147, 0.5575], ["Y", 0.45, 0.5848, 0.9256], ["O", 0.8322, 0.6208, 0.8639], ["Zr", 0.4866, 0.2109, 0.6615], ["O", 0.5859, 0.8955, 0.6337], ["O", 0.4475, 0.7148, 0.7455], ["O", 0.1206, 0.3386, 0.6621], ["O", 0.352, 0.3821, 0.4734], ["Y", 0.4753, 0.3005, 0.8805], ["Y", 0.0167, 0.9146, 0.6847], ["O", 0.2035, 0.0509, 0.8113], ["O", 0.5187, 0.8102, 0.5341], ["Zr", 0.3597, 0.8922, 0.5327], ["O", 0.0988, 0.1346, 0.8841], ["Y", 0.4498, 0.7814, 0.816], ["O", 0.7396, 0.7396, 0.5934], ["O", 0.2598, 0.3377, 0.5792], ["O", 0.9704, 0.0047, 0.8152], ["Y", 0.5415, 0.8866, 0.7073], ["O", 0.1836, 0.2208, 0.4996], ["O", 0.7079, 0.0019, 0.6914], ["Zr", 0.1057, 0.8877, 0.8026], ["O", 0.8637, 0.2576, 0.6871], ["O", 0.1447, 0.1372, 0.9815], ["O", 0.9824, 0.7928, 0.9493], ["O", 0.3224, 0.1861, 0.8946], ["O", 0.2886, 0.5139, 0.664], ["Zr", 0.784, 0.6711, 0.652], ["O", 0.3704, 0.279, 0.709], ["O", 0.1407, 0.654, 0.9837], ["O", 0.7019, 0.082, 0.7869], ["O", 0.8708, 0.177, 0.8577], ["Y", 0.1789, 0.7468, 0.915], ["O", 0.4405, 0.9494, 0.7704], ["O", 0.74, 0.7048, 0.5005], ["O", 0.0642, 0.535, 0.7952], ["Y", 0.1962, 0.3259, 0.9123], ["O", 0.6108, 0.1192, 0.9708], ["Zr", 0.1786, 0.4579, 0.6174], ["O", 0.7376, 0.973, 0.5576], ["O", 0.346, 0.6886, 0.8778], ["O", 0.281, 0.4925, 0.9522], ["Y", 0.4819, 0.3529, 0.7618], ["O", 0.7945, 0.4551, 0.9516], ["Zr", 0.2508, 0.0351, 0.879], ["Zr", 0.8127, 0.8178, 0.541], ["Y", 0.3043, 0.1014, 0.7448], ["Y", 0.7946, 0.8944, 0.804], ["O", 0.098, 0.6048, 0.8784], ["Y", 0.2519, 0.5591, 0.8294], ["Zr", 0.1155, 0.6526, 0.5481], ["O", 0.0024, 0.039, 0.5023], ["O", 0.8584, 0.8756, 0.4712], ["Zr", 0.3156, 0.1863, 0.5556], ["O", 0.6146, 0.2256, 0.7085], ["O", 0.5994, 0.3754, 0.8212], ["O", 0.3662, 0.8916, 0.4625], ["O", 0.8132, 0.5632, 0.7587], ["O", 0.8074, 0.4003, 0.8567], ["O", 0.4295, 0.1847, 0.7937], ["O", 0.7832, 0.5051, 0.6591], ["Y", 0.6356, 0.641, 0.7512], ["O", 0.6049, 0.1615, 0.8607], ["O", 0.6267, 0.6921, 0.6782], ["Zr", 0.3007, 0.9696, 0.6409], ["O", 0.4192, 0.0491, 0.6886], ["O", 0.1647, 0.8994, 0.7392], ["O", 0.2606, 0.568, 0.5682], ["O", 0.4866, 0.366, 0.6304], ["O", 0.5204, 0.5192, 0.507], ["O", 0.7145, 0.908, 0.9468], ["Zr", 0.9894, 0.2172, 0.515], ["Zr", 0.8095, 0.4148, 0.7145], ["O", 0.0454, 0.5591, 0.5954], ["O", 0.0294, 0.3211, 0.9557], ["O", 0.0431, 0.3604, 0.8667], ["O", 0.2523, 0.7553, 0.7989], ["O", 0.8066, 0.289, 0.7676], ["O", 0.6194, 0.1198, 0.4675], ["O", 0.6351, 0.1457, 0.6136], ["O", 0.9863, 0.8006, 0.5527], ["O", 0.6017, 0.466, 0.7218], ["O", 0.7938, 0.2134, 0.5079], ["O", 0.1628, 0.0791, 0.6795], ["O", 0.1272, 0.8852, 0.8699], ["O", 0.6132, 0.6124, 0.9835], ["O", 0.847, 0.1135, 0.9423], ["Y", 0.623, 0.1409, 0.5413], ["O", 0.4704, 0.2612, 0.5441], ["Zr", 0.5386, 0.7651, 0.5931], ["O", 0.3728, 0.1257, 0.6134], ["Y", 0.0462, 0.9833, 0.5771], ["O", 0.458, 0.3054, 0.9527], ["O", 0.9046, 0.9712, 0.6287], ["O", 0.9586, 0.3753, 0.4865], ["Y", 0.0466, 0.1848, 0.8178], ["O", 0.2467, 0.9479, 0.9422], ["O", 0.1246, 0.2438, 0.7505], ["O", 0.9681, 0.7812, 0.7824]]}, "definitions": "The barrier for holes is the channel's valence edge less the insulator's, and that for electrons is the insulator's conduction edge less the channel's. By our own rule, the glass's valence edge passes over one filled level for every 20 anions, which in oxides usually puts it 0.2 to 0.7 eV under the highest, and with nitrogen can put it further. Its conduction edge passes over up to as many empty levels that are spread over fewer than ten atoms.", "run_times": ["r²SCAN and HSE06 on the channel's crystal in our DFT code (8 atoms): 44 s on 16 vCPUs (Intel Xeon).", "melt, quench and vibrations of the glass with PET-MAD, 6 runs (99 atoms): 1,968 to 2,516 s each on 4 vCPUs (AMD EPYC).", "r²SCAN relaxation of the glass in our DFT code, 6 runs (99 atoms): 97 to 996 s each on 16 vCPUs (AMD EPYC, Intel Xeon).", "levels of the glass in our DFT code, once with HSE06 and twice with dielectric-dependent PBE0, 6 runs (99 atoms): 216 to 471 s each on 16 vCPUs (AMD EPYC, Intel Xeon).", "melt and quench of the insulator on the channel with PET-MAD, 10 runs (225 atoms): 667 to 1,393 s each on 16 vCPUs (AMD EPYC, Intel Xeon).", "r²SCAN relaxation of the stack in our DFT code, 10 runs (225 atoms): 245 to 589 s each on 16 vCPUs (AMD EPYC, Intel Xeon)."]}